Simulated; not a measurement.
{"formula": "Ag5BiSe4", "space_group": "Immm", "property": "refractive index and optical absorption", "method": {"name": "r²SCAN with spin–orbit coupling, by independent particles, with the shift that would give HSE06's gap without the coupling, and without excitons, local fields or phonons", "program": "dft", "known_error": "In our tests it missed 15 measured gaps of compounds of Tl, Pb or Bi by 0.4 eV on average, mostly too low, and eight refractive indices were 4% too high."}, "notes": ["Each transition is smeared by 0.1 eV, which limits how well an onset is placed.", "The remaining notes are on the crystal's structure and ground state.", "The ground state's two gaps alone don't show whether spin–orbit coupling has inverted the bands.", "r²SCAN puts Cu's and Ag's filled d levels too high, so such a compound's gap is typically 0.6 to 1.1 eV too narrow, and can close.", "With spin–orbit coupling a gap in r²SCAN is usually too narrow, unless the bands are inverted, so it needn't be nearer the real one than the gap without."], "caution": "Some of these results are doubtful; see the notes after them.", "structure": {"cell": {"a": 4.201, "b": 7.877, "c": 14.609}, "sites": [["Ag", "2a", 0, 0, 0], ["Ag", "8l", 0, 0.2338, 0.3161], ["Bi", "2d", 0.5, 0, 0.5], ["Se", "4h", 0, 0.2701, 0.5], ["Se", "4j", 0.5, 0, 0.2974]], "relaxed_in": "r²SCAN", "starting_structure": "a calculated one from the Alexandria database"}, "values": {"refractive_index_at_long_wavelengths": 3.9, "electronic_permittivity": 15.2, "refractive_index_at_589_nm": 3.75, "refractive_index_at_589_nm_by_polarisation": {"along a": 3.93, "along b": 3.89, "along c": 3.41}, "birefringence_at_long_wavelengths": 0.721, "birefringence_at_589_nm": 0.523, "abbe_number": null, "onset_of_direct_absorption_at_1_per_μm_eV": 0.74, "onset_above_band_gap_eV": 0.25, "onset_of_direct_absorption_at_10_per_μm_eV": 1.33, "direct_absorption_at_589_nm_per_μm": 39, "efficiency_of_an_ideal_solar_cell_0.5_μm_thick_by_direct_absorption_percent": 12.2}, "ground_state": {"method": "r²SCAN", "program": "dft", "energy_above_hull_meV_per_atom": 65, "magnetic_order": "none"}, "notes_on_the_results": {"notes": ["Every transition is moved up by 0.46 eV, which without the coupling would make the least direct gap 0.82 eV, as in HSE06. The coupling narrows r²SCAN's least direct gap by 0.08 eV, to 0.28 eV, which the shift makes 0.74 eV. It narrows r²SCAN's band gap by 0.14 eV, and the same change turns the 0.63 eV in HSE06 into 0.49 eV.", "The absorption at 589 nm is rough: near that height above the edge, a sum on this k-mesh without the coupling is up to 20% off the converged absorption. The absorption that is given below without the coupling is the converged one.", "Some polarisation reaches 1 per μm at 0.74 eV, and at 0.97 eV all of them do, a spread of 0.24 eV. By axis, it is first reached at 0.74 eV along a, 0.88 eV along b and 0.97 eV along c.", "Up to 8 eV, the mean ε₂, smoothed, has peaks of 14 at 2.1 eV and 14 at 2.7 eV.", "Light of 589 nm lies above the direct gap, so the index there is the real part of a complex one, which we haven't tested and which can change fast with the wavelength. The mean index doesn't rise from 656 nm to 486, where it is 4.12 and 3.62, so it has no Abbe number.", "Sunlight (AM1.5G) offers 66.8 mA/cm² above the band gap of 0.49 eV, of which a film 500 nm thick on a mirror, with no reflection at its front, absorbs 57.9. With only the radiative loss of a perfect absorber with that gap, a film's efficiency would be 12.2%. That is as uncertain as the absorption near the edge.", "Without the coupling, by the same functional and shift, absorption would reach 1 per μm at 0.82 eV, which is 0.19 eV above its band gap of 0.63 eV; the spread between polarisations would be 0.39 eV; at 589 nm the absorption would be 16 per μm and the index 4.35; a film's efficiency would be 17.2%.", "The shift exceeds the unshifted direct gap with the coupling, so the strength of the absorption near the edge is uncertain."]}, "run_times": {"this_property": ["HSE06 single point with band energies, 3 runs (10 atoms, 80 k-points): from 2.1 min (bands at 7 k-points) to 5.6 min (bands at 4 k-points) on 16 vCPUs, summing to 12 min.", "HSE06 single point (10 atoms, 80 k-points): 1.7 min on 16 vCPUs (AMD EPYC).", "r²SCAN+SOC single point with band energies (10 atoms, 64 k-points, with a search for the band edges): 4.0 min on 16 vCPUs (AMD EPYC).", "r²SCAN+SOC ground state and band symmetries (10 atoms, 6×6×6 k-mesh): 60 s on 16 vCPUs (AMD EPYC).", "r²SCAN+SOC single point with independent-particle optics (10 atoms, 135 k-points, 1,080-point k-mesh for the optics, 90 empty bands): 25 min on 16 vCPUs (Intel Xeon).", "r²SCAN single point with independent-particle optics (10 atoms, 135 k-points, 1,080-point k-mesh for the optics, 45 empty bands): 45 s on 16 vCPUs (AMD EPYC).", "r²SCAN single point with independent-particle optics (10 atoms, 135 k-points, 45 empty bands): 6.5 min on 4 vCPUs (AMD EPYC).", "Together these used 12 vCPU-hours."]}}